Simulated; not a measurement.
{"formula": "ScAu", "space_group": "Pm-3m", "property": "dilute substitutional solute", "of": {"solute": "Cu"}, "method": {"name": "r²SCAN supercell, relaxed in a fixed cell and corrected for its strain", "program": "dft", "known_error": "In pure non-magnetic metals, plain r²SCAN missed 22 measured heats of solution by 0.13 eV on average and up to 0.5, 32 changes of volume by 0.6 Å³ and up to 3.8, with transition metals' the worst, and 18 bindings with a vacancy by 0.07 eV and up to 0.2, and all three heats at saturation were 0.3 to 0.7 eV too high; no compound was checked."}, "notes": ["One atom of Cu took the place of one of Au or Sc in a supercell of 54 atoms that repeats every 10.2 Å, and the atoms were relaxed in the fixed cell. Each of two unlike sites was calculated.", "The values leave out spin–orbit coupling."], "structure": {"cell": {"a": 3.384}, "sites": [["Sc", "1a", 0, 0, 0], ["Au", "1b", 0.5, 0.5, 0.5]], "relaxed_in": "r²SCAN", "starting_structure": "a measured one from the Crystallography Open Database"}, "values": {"replaces": "Au", "heat_of_solution_from_its_element_eV": -0.17, "chemical_potential_of_the_replaced_atom_for_that_heat_from_its_element_eV": -1.28, "heat_of_solution_at_saturation_eV": -0.01, "change_of_volume_Å3_per_solute_atom": -3.8, "strongest_binding_with_a_neighbouring_vacancy_that_is_not_rare_at_that_chemical_potential_eV": -0.13, "that_vacancy_is_of": "Au"}, "ground_state": {"method": "r²SCAN", "program": "dft", "energy_above_hull_meV_per_atom": 0, "magnetic_order": "none"}, "notes_on_the_results": {"notes": ["Its heat of solution on Au is −0.17 eV, counted from fcc Cu (space group Fm-3m), so dissolving it gives off heat. That is for the growth of the host that favours the solute most, with a chemical potential, counted from the element at 0 K, of −1.28 eV for Au, in equilibrium with solid Sc₂Au from the Materials Project. The heat would be 0.58 eV on Sc, in the growth that favours each. So those differences needn't be site preferences. The Cu prefers the site of Au to that of Sc by 1.11 eV where the host is grown poorest in Au, and the site of Au to that of Sc by 0.38 eV where it is poorest in Sc. At saturation the heat on Au is −0.01 eV, with chemical potentials, counted from the elements at 0 K, of −0.16 eV for Cu and −1.28 eV for Au, in equilibrium with solid Sc₂Au from the Materials Project and solid Sc₂Cu₇ from our own calculations. That heat depends on how stable solid Sc₂Cu₇ really is, for which only a predicted structure was used. With little or no cost even then, it may dissolve far beyond the dilute limit, or form a compound that isn't listed.", "With the Cu on Au, relaxing moves the nearest atoms: 8 Sc by 0.02 Å inwards; 6 Au by 0.13 Å inwards. The Cu stays on the site, and as nearest neighbours has 8 Sc at 2.91 Å and 6 Au at 3.25 Å. By the cell's stress and the host's bulk modulus, each atom of Cu would shrink the crystal by 3.8 Å³, or 20% of a mean atom's volume. The Cu has next to no moment.", "On Sc the Cu would change the volume by −8.2 Å³, and has 8 Au at 3.09 Å and 6 Sc at 3.19 Å.", "Its binding energy with a vacancy of Au at 3.38 Å is −0.13 eV, so they repel. There the Cu, which is on Au, moves 0.03 Å away from the empty site. With other neighbours it is −0.14 eV for Sc at 2.93 Å. Each is counted from the solute and the vacancy in cells of their own, with every cell corrected for its strain. A lone vacancy takes 0.74 eV on Au and 1.36 eV on Sc, in the growth for which the heat of solution is given. A kind that takes over 0.3 eV more than the cheapest is rare, and its binding doesn't count.", "No site between the atoms was calculated. Each cell was relaxed again after the Cu, or a lone vacancy's neighbour, had been pushed 0.3 Å off its place, so that no symmetry could hold it. That gained no more than 0.02 eV. A lower form may still have been missed. Zero-point motion and the entropy of vibrations are left out."]}, "run_times": {"this_property": ["Choice of a supercell: 4 s on 16 vCPUs (AMD EPYC).", "r²SCAN single point (2 atoms, 3,456 k-points): 4 s on 4 vCPUs (AMD EPYC).", "r²SCAN single point, 2 runs (2 atoms, 3,456 k-points): 5 s each on 4 vCPUs (AMD EPYC).", "r²SCAN single point, 15 runs: from 24 s (53 atoms, 3×3×3 k-mesh, spin-polarised) to 1.7 min (53 atoms, 128 k-points) on 16 vCPUs, summing to 15 min.", "r²SCAN relaxation in a fixed cell, 18 runs (3×3×3 k-mesh): from 13 s (54 atoms, 4 steps) to 3.2 min (53 atoms, 5 steps) on 16 vCPUs, summing to 19 min.", "Together these used 9.1 vCPU-hours.", "Its runs, timed or not, include those on the perfect crystal, but not any shared ones behind its elements' energies and its competing phases."]}}